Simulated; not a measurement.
{"property": "migration barrier of a dopant or an impurity", "host": "HfSiO4", "host_structure": "zircon-type", "guest": "S", "defect": "interstitial S", "charge": -2, "unpaired_electrons": 0, "choice_of_charge": "A rough first look in r²SCAN tried the charges +2, 0 and −2. This one was taken as the lowest of those over part of the gap. It needn't be the stable one at a given Fermi level.", "definition": "The highest point of the lowest path that was found on which the guest can travel without end in at least one direction, counted from the defect's lowest form (a form is a relaxed local minimum), at a fixed charge and spin. As for diffusion in equilibrium, the path needn't pass through that form, though a guest that starts there has to get out of it first. The guest may take a host atom's site while that atom stays beside it (within 3.3 Å for the lowest form, unless the path has a lower one, and about 4.7 Å on the way, or 0.3 Å more in the larger cell). It leaves out the energy to form the defect, and any trapping at others.", "method": "Plane-wave PAW DFT in our DFT code, on the host's r²SCAN lattice, with the supercell fixed and all atoms free. Forms were relaxed from many starts and joined by climbing-image elastic bands, in r²SCAN at 420 eV, in 96 sites with one mean-value k-point. The search then went on from its low forms and hops in 324 sites with the Γ point. In all it took 84 relaxations and 59 bands in r²SCAN. r²SCAN's barrier is from single points on the deciding structures, at 520 eV with one mean-value k-point. HSE06's adds to each of those the change from r²SCAN to HSE06 in the 96-site cell, where both relaxed the forms and the bands. HSE06 had no search of its own. The barrier has no spin polarisation. Single points at 420 eV, with the searches' k-points, then tested the lowest form and the highest saddle against r²SCAN's triplet and, if that lay under 2.5 eV above, against a start with opposite spins. Warnings about magnetism can come from those. A charged cell has a uniform background, and no correction, which would nearly cancel in a barrier. There is no zero-point, thermal, spin–orbit or added dispersion term.", "known_errors": "Against measured barriers of interstitials, r²SCAN missed 13 in covalent semiconductors, mostly silicon, by 0.11 eV on average (at worst 0.75 too low); 5 of H, Li and He in TiO₂, SnO₂ and In₂O₃ by 0.42 eV on average (at worst 1.15 too low); and 10 loosely measured ones, most in nitrides, by 0.43 eV on average (at worst 1.15 too low). HSE06 did about as well. None was of a halogen or in HfO₂, ZrO₂ or Al₂O₃, and a measured barrier can include trapping or be along a harder direction. The search can miss a lower form or path. A second one, with other random starts and twice the effort, moved 3 of 97 barriers by over 0.1 eV. VASP, on the same structures, came within 0.02 eV of 18 r²SCAN barriers of closed-shell defects in hosts with a gap, on average, and 0.11 at worst.", "doubts": ["Some of these results are doubtful; see the notes after them."], "migration_barrier_eV": {"r2SCAN": 0.37, "HSE06": 0.36}, "r2SCAN_barrier_is_for_travel": "along [0 0 1]", "directions": {"about": "These are r²SCAN's as relaxed, and those by extent count from form A. Directions and planes are in the conventional cell, and stand for their equivalents, which together may span more dimensions than one path does. All but the lowest had a lighter search, and so are upper bounds.", "r2SCAN_barriers_by_extent_of_travel_eV": {"along [0 0 1]": 0.37, "in all three dimensions": 0.5}, "if_it_never_rests_on_a_host_site": {"r2SCAN_barrier_eV": 0.31, "from_a_form_whose_r2SCAN_energy_is_eV": 0.06, "which_is": "S between the sites, with a displaced O atom 2.5 Å from it. Nearest to the guest are 1 Si at 2.06 Å, 1 Hf at 2.42 Å and 1 O at 2.52 Å."}}, "path": {"about": "Structures and energies here are r²SCAN's as relaxed, before the final single points, and energies count from form A. A letter stands for all of a form's copies by symmetry, and a hop may be taken either way. Up to five of the lowest forms are listed, with those on the path. Other atoms than those named may lie well off their sites.", "forms": {"A": {"r2SCAN_energy_eV": 0.0, "is": "S 0.4 Å from a site of O, with a displaced O atom 2.7 Å from it. Nearest to the guest are 1 Si at 2.05 Å and 2 Hf at 2.36 to 2.49 Å."}, "B": {"r2SCAN_energy_eV": 0.06, "is": "S between the sites, with a displaced O atom 2.5 Å from it. Nearest to the guest are 1 Si at 2.06 Å, 1 Hf at 2.42 Å and 1 O at 2.52 Å."}, "C": {"r2SCAN_energy_eV": 0.14, "is": "S between the sites. Nearest to the guest are 1 Si at 2.12 Å, 1 Si at 2.34 Å, 4 O at 2.40 to 2.60 Å and 2 Hf at 2.48 to 2.54 Å."}}, "hops": [{"hop": 1, "between": ["C", "B"], "largest_moves": "S by 1.1 Å and O by 1.0 Å", "r2SCAN_energies_along_it_eV": [0.14, 0.19, 0.16, 0.34, 0.16, 0.06]}, {"hop": 2, "between": ["C", "C"], "largest_moves": "S by 1.8 Å", "r2SCAN_energies_along_it_eV": [0.14, 0.25, 0.37, 0.29, 0.2, 0.14], "is_the_highest": true}, {"hop": 3, "between": ["C", "C"], "largest_moves": "S by 0.9 Å", "r2SCAN_energies_along_it_eV": [0.14, 0.18, 0.19, 0.17, 0.14]}], "a_sequence_of_hops_that_repeats": [1, 2, 3, 1], "at_the_highest_saddle": "Nearest to the guest are 2 Si at 2.28 Å, 6 O at 2.46 to 2.65 Å and 2 Hf at 2.51 Å.", "r2SCAN_top_of_the_lowest_path_found_that_passes_through_A_as_relaxed_eV": 0.5}, "r2SCAN_as_relaxed_by_sites_in_the_supercell_eV": {"96": 0.25, "324": 0.37, "96, for the larger cell's form and saddle": 0.3}, "structures": {"about": "The cells are the host's r²SCAN ones. The atoms are those within 4.5 Å of the guest, in Å from it, as r²SCAN relaxed them. The saddle needn't lie beside the lowest form.", "space_group": "I4_1/amd (141)", "conventional_cell_ang": [[6.582, 0.0, 0.0], [0.0, 6.582, 0.0], [0.0, 0.0, 5.971]], "supercell_ang": [[-9.872, 9.872, 8.957], [9.872, -9.872, 8.957], [9.872, 9.872, -8.957]], "lowest_form": ["S 0.00 0.00 0.00", "Si 0.54 -1.74 0.94", "Hf 0.43 2.23 -0.63", "Hf 0.50 -1.25 -2.10", "O 0.37 0.86 -2.53", "O -0.76 -1.45 2.15", "O 1.74 -2.05 -0.30", "O -1.73 -1.35 -1.71", "O -0.86 2.25 1.40", "O -0.34 -2.88 0.20", "O -1.69 2.16 -0.99", "O -2.89 -0.06 0.51", "O 1.61 2.15 1.33", "O 1.63 -1.54 2.16", "Si 0.39 2.06 2.41", "Si -2.88 -1.29 -0.57", "O 2.54 -0.78 -1.92", "O 2.48 2.06 -1.03", "O 3.52 -0.10 0.55", "O 0.41 0.81 3.46", "Hf -2.88 2.03 0.93", "Si 3.35 -1.36 -0.54", "O -2.97 -2.49 0.53", "Hf -2.81 -1.29 2.43", "Si -2.90 2.04 -2.05", "O -2.86 0.81 2.83", "Hf 0.39 -1.31 3.91", "O 0.43 -3.34 -2.42", "Si 0.40 2.07 -3.58", "O 0.41 3.31 -2.53", "O 0.40 4.22 -0.17", "Hf 3.66 1.97 0.92", "O -0.82 -1.27 -3.99", "O -2.87 0.82 -3.12"], "highest_saddle": ["S 0.00 0.00 0.00", "Si -1.42 1.63 -0.72", "Si -1.42 -1.63 0.72", "O -0.43 2.38 0.43", "O -0.43 -2.38 -0.43", "Hf 1.75 -1.64 -0.74", "Hf 1.75 1.64 0.74", "O 2.22 0.43 -1.25", "O 2.21 -0.43 1.25", "O -1.73 0.49 -1.95", "O -1.73 -0.49 1.95", "O -2.71 -1.58 -0.33", "O -2.71 1.58 0.33", "O 0.56 -1.61 -2.66", "O 0.56 1.60 2.66", "Hf -1.52 -1.69 -2.22", "Hf -1.52 1.69 2.22", "Si 1.88 1.63 -2.25", "Si 1.88 -1.63 2.25", "O 1.78 2.85 -1.17", "O 1.78 -2.85 1.17", "O 0.61 1.58 -3.28", "O 0.61 -1.58 3.28", "O -1.50 2.85 -1.86", "O -1.50 -2.85 1.86", "O 3.89 -1.71 -0.37", "O 3.89 1.71 0.37", "Hf -1.52 1.63 -3.71", "Hf -1.52 -1.63 3.71", "O 1.82 -3.75 -1.16", "O 1.82 3.75 1.16", "O 3.00 -1.71 -2.68", "O 3.00 1.71 2.68", "Si 1.78 -1.65 -3.73", "Si 1.78 1.65 3.73", "O -1.50 -0.44 -4.18", "O -1.50 0.44 4.18"]}, "notes_on_the_results": {"doubts": ["In r²SCAN a form with the displaced host atom further from the guest, or the host further rearranged, lies up to 0.7 eV below the lowest compact form. It isn't the zero here, so the barrier may be too low by that much, or the defect may break up before it travels."]}, "warnings_in_any_run_including_those_set_aside": {"cutoff_below_recommended": "The cutoff of 420 eV is below the recommended 500 eV.", "changed_orbitals": "An atom's p, d or f electrons moved to other orbitals or atoms between two SCF runs.", "neb_end_point": "The first end point is at least 0.048 eV higher than another geometry on the same side of the energy maximum, so the barrier from this end point is underestimated."}, "run_times": ["a first look at one charge, with several r²SCAN relaxations side by side, in our DFT code (97 atoms): 487 s on 16 vCPUs (AMD EPYC).", "a stretch of the search, which is many r²SCAN relaxations and elastic bands, in our DFT code, 2 runs (97 to 325 atoms): 5,032 to 5,668 s each on 16 vCPUs (AMD EPYC).", "r²SCAN single point, in our DFT code, 2 runs (97 atoms): 26 to 32 s each on 16 vCPUs (AMD EPYC).", "r²SCAN single point, at the higher cutoff and on the finer mesh, in our DFT code, 7 runs (325 atoms): 143 to 173 s each on 16 vCPUs (AMD EPYC).", "relaxations in r²SCAN and then in HSE06, in our DFT code, 3 runs (97 atoms): 95 to 111 s each on 16 vCPUs (AMD EPYC).", "elastic bands in r²SCAN and then in HSE06, with their ends' relaxations, in our DFT code, 4 runs (97 atoms): 347 to 599 s each on 16 vCPUs (AMD EPYC).", "HSE06 single point, in our DFT code (97 atoms): 90 s on 16 vCPUs (AMD EPYC).", "r²SCAN single points that test a closed shell against spin-polarised states, in our DFT code, 3 runs (97 to 325 atoms): 67 to 339 s each on 16 vCPUs (AMD EPYC)."]}